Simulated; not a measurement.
{"formula": "Ca2ZrMoO6", "space_group": "P2_1/c", "property": "relaxed structure and formation energy", "method": {"name": "r²SCAN+U (U = 2.7 eV on Mo)", "program": "our DFT code", "known_error": "On oxides and halides with a U in our tests, it missed measured formation enthalpies by 0.03 eV per atom and volumes by 1% on average. Its competing phases and elements may have used one too. Put on one zero, their energies agreed within 0.13 meV per atom in nine of ten, but about one magnetic run in fifty ended in another state."}, "notes": ["A learned potential took the relaxation's first steps, and DFT finished it. No distortion of lower symmetry was looked for, except any that an order of spins or orbitals brings, so the crystal may be unstable against one.", "The hull is built from a list of measured and predicted phases of these elements, in the same method. Most of those were relaxed by a learned potential and then loosely by DFT, which in a few left the potential's cell as it was.", "The energies of the metals with a U, and of O₂, F₂ and Cl₂, each have a shift that is fitted to measured formation enthalpies.", "A label such as O1 counts that element's sites, in the structure's order.", "Our list of phases has no other structure of this formula, so none was compared.", "In r²SCAN+U, our DFT code puts Mo₂O₃, of which our lists have no measured sample, 0.2 eV per Mo below a mixture of Mo and MoO₂, with the metal at its fitted energy. VASP, whose U acts on other orbitals, puts it 0.1 eV above. So the energy of a reaction in which trivalent Mo changes its valence is unsure by a few tenths of an eV per Mo, which can bear on the energy above the hull. The U also works against Mo–Mo bonds, and removes the pairs of MoO₂'s measured structure.", "Its gap is called direct or indirect in the zone of the magnetic cell, which is twice as large as the crystal's primitive cell and folds its bands.", "The gap in r²SCAN+U may be too narrow, but a U on Mo or W can also open a gap in a crystal that is really a metal.", "r²SCAN+U can choose the wrong magnetic order, or give one to a crystal that really has none."], "caution": "Some of these results are doubtful; see the notes after them.", "values": {"formation_energy_eV_per_atom": -3.152, "energy_above_hull_meV_per_atom": 8, "band_gap_eV": 1.46, "gap_is_direct": false, "least_direct_gap_eV": 1.55, "density_g_per_cm3": 4.84, "volume_Å3_per_atom": 12.47, "magnetic_order": "antiferromagnetic", "kind_of_order_is_decided_in_this_method": true, "net_moment_μB_per_formula_unit": 0.0, "dimensions_of_bonding": 3, "is_polar": false, "nearest_neighbours_Å": {"Mo–O": 2.02, "Zr–O": 2.06, "Ca–O": 2.34}, "neighbours": {"Ca": "8 O at 2.34 to 2.82 Å [1 more O at 3.29 Å]", "Zr": "6 O (2 at 2.06, 2 at 2.10 and 2 at 2.11 Å) [ZrO₆ octahedron]", "Mo": "6 O (2 at 2.02, 2 at 2.03 and 2 at 2.09 Å) [MoO₆ octahedron]", "O1": "1 Mo at 2.02 Å, 1 Zr at 2.10 Å and 2 Ca at 2.35 and 2.45 Å", "O2": "1 Zr at 2.06 Å, 1 Mo at 2.09 Å (Zr–O–Mo 147°) and 3 Ca (1 at 2.34, 1 at 2.59 and 1 at 2.82 Å)", "O3": "1 Mo at 2.03 Å, 1 Zr at 2.11 Å (Mo–O–Zr 148°) and 3 Ca (1 at 2.37, 1 at 2.61 and 1 at 2.82 Å)"}, "shortest_distances_of_other_pairs_Å": {"Ca–Zr": 3.23, "Ca–Mo": 3.23, "Ca–Ca": 3.86, "Zr–Mo": 3.94}, "lowest_mixture_of_other_formulas": [{"formula": "CaMoO3", "space_group": "P2_1/c", "share_of_atoms": 0.5, "formation_energy_eV_per_atom": -2.637, "structure_is_from": "the Materials Project"}, {"formula": "CaZrO3", "space_group": "Pnma", "share_of_atoms": 0.5, "formation_energy_eV_per_atom": -3.683, "structure_is_from": "the Materials Project"}], "energy_above_that_mixture_meV_per_atom": 8}, "structure": {"cell": {"a": 5.543, "b": 5.713, "c": 9.645, "beta": 125.28}, "sites": [["Ca", "4e", 0.2656, 0.0519, 0.7492], ["Zr", "2a", 0, 0, 0], ["Mo", "2d", 0.5, 0, 0.5], ["O", "4e", 0.1532, 0.0353, 0.2554], ["O", "4e", 0.2559, 0.7053, 0.0567], ["O", "4e", 0.3588, 0.2095, 0.0538]], "relaxed_in": "r²SCAN+U (U = 2.7 eV on Mo)", "before_relaxation": {"source": "a calculated one from the Alexandria database", "space_group": "P2_1/c", "cell": {"a": 5.57, "b": 5.742, "c": 9.831, "beta": 124.39}, "sites": [["Ca", "4e", 0.2596, 0.0501, 0.7511], ["Zr", "2a", 0, 0, 0], ["Mo", "2d", 0.5, 0, 0.5], ["O", "4e", 0.1468, 0.0425, 0.2484], ["O", "4e", 0.2572, 0.6958, 0.0554], ["O", "4e", 0.3611, 0.2028, 0.051]]}}, "notes_on_the_results": {"notes": ["Through its 8 O, Ca shares faces with 1 Zr and 1 Mo, edges with 4 Ca, 2 Zr and 2 Mo, and corners with 6 Ca, 1 Zr and 1 Mo. Through its 6 O, Zr shares faces with 2 Ca, edges with 4 Ca, and corners with 2 Ca and 6 Mo. Through its 6 O, Mo shares faces with 2 Ca, edges with 4 Ca, and corners with 2 Ca and 6 Zr.", "The formation energy is relative to fcc Ca, ω-Zr (not its usual form), Mo's fitted energy and O₂'s fitted energy.", "Occupations of the d shells' natural orbitals, out of 1 for each spin, with U = 2.7 eV on Mo: Mo, majority 0.98, 0.97, 0.37, 0.33, 0.28 and minority 0.33, 0.32, 0.21, 0.17, 0.16.", "The electrons with a U may settle in several states, and this is the lowest that a search found in this cell."]}, "run_times": {"relaxation_and_ground_state": ["The learned potential PET-MAD, first guess at the structure, which DFT may not use (20 atoms): 16 s on 4 vCPUs (AMD EPYC).", "Our DFT code, r²SCAN+U single point, 5 runs (20 atoms): from 13 s (36 k-points, light settings) to 28 s (36 k-points, spin-polarised) on 4 vCPUs (AMD EPYC), summing to 1.8 min.", "Our DFT code, r²SCAN+U single point, 12 runs (spin-polarised): from 10 s (20 atoms, 36 k-points, light settings) to 93 s (40 atoms, 96 k-points) on 16 vCPUs (AMD EPYC), summing to 5.4 min.", "Our DFT code, r²SCAN+U search for the lowest filling of the orbitals (20 atoms, 12 k-points, spin-polarised, light settings): 2.7 min on 4 vCPUs (AMD EPYC).", "Our DFT code, r²SCAN+U search for the lowest filling of the orbitals (40 atoms, 8 k-points, spin-polarised, light settings): 27 s on 16 vCPUs (AMD EPYC).", "Our DFT code, r²SCAN+U relaxation (20 atoms, 36 k-points, spin-polarised, 8 steps): 21 s on 16 vCPUs (AMD EPYC).", "Our DFT code, r²SCAN+U single point with band energies, 3 runs (40 atoms, 96 k-points, spin-polarised): from 2.1 min (bands at 34 k-points) to 2.5 min (bands at 58 k-points) on 16 vCPUs (AMD EPYC), summing to 7.0 min.", "Together these used 3.8 vCPU-hours."]}}